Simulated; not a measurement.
{"formula": "Dy2OS2", "space_group": "P2_1/c", "property": "point defect", "of": {"defect": "S vacancy", "site": ["S", "4e", 0.4236, 0.2229, 0.4697]}, "method": {"name": "DD-RSH-CAM supercell at one k-point, with the atoms held where r²SCAN left them after a search in PBEsol, and corrected for its size", "program": "VASP 6.6.1, with our DFT code for the band gap and the permittivities, and pydefect 0.10.1 for the correction", "known_error": "Seven anion vacancies' levels were 0.2 eV from measured ones on average."}, "notes": ["In our tests on nine oxides of Zn, Cd or main-group metals, DD-RSH-CAM's gap was always wider than the measured one, by 0.7 eV on average. So this gap may be too wide, and levels may lie nearer one edge or both than is given.", "The remaining notes are on the crystal's structure and ground state.", "Dy is calculated as trivalent, with its 4f electrons held in the core, so their moment and levels are left out. Its PAW file is pslibrary's, regenerated with an added f projector that was set by agreement with VASP.", "The gap in r²SCAN is usually too narrow, but the 4f levels that are left out, above all Pr's and Tb's, can really lie inside a wide gap, and make the real one narrower still."], "caution": "Some of these results are doubtful; see the notes after them.", "structure": {"cell": {"a": 8.256, "b": 6.879, "c": 6.849, "beta": 99.44}, "sites": [["Dy", "4e", 0.0763, 0.1434, 0.3218], ["Dy", "4e", 0.3613, 0.5539, 0.2497], ["O", "4e", 0.1166, 0.0871, 0.6498], ["S", "4e", 0.1801, 0.6344, 0.5754], ["S", "4e", 0.4236, 0.2229, 0.4697]], "relaxed_in": "r²SCAN", "starting_structure": "a measured one from the Crystallography Open Database"}, "values": {"host_band_gap_eV": 3.96, "stable_charges": [2, 1, 0], "further_charges_may_be_stable": true, "transition_levels": [{"charges": "+2/+1", "above_valence_band_eV": 2.43, "below_conduction_band_eV": 1.53}, {"charges": "+1/0", "above_valence_band_eV": 3.0, "below_conduction_band_eV": 0.95}]}, "ground_state": {"method": "r²SCAN", "program": "our DFT code", "energy_above_hull_meV_per_atom": 9, "magnetic_order_without_4f_moments": "none"}, "notes_on_the_results": {"notes": ["Charges from +2 to 0 were calculated, in a supercell of 60 atoms whose images lie 9.7 Å apart. There, at one mean-value k-point, away from Γ, VASP relaxed seven defect structures with PBEsol, and then, with r²SCAN, the best at each charge that the defect held. A relaxation stops, often at its first step in the second functional, once it is predicted to gain under 4 meV more in the first or 8 meV in the second, and that gain is counted. One that runs out of steps may have up to 50 meV left. The size correction (after Kumagai and Oba) uses a static permittivity of 15.8 to 16.8 by axis. Of two sites it is on the one that is lowest at a charge of +2, by 0.02 eV in PBEsol. Its other charges were started only there, and on another site its levels may differ.", "VASP then ran DD-RSH-CAM on three of the defect's structures and on the perfect cell, with the atoms held. Those are the states that were stable in r²SCAN or might become so, and the hybrid hasn't tested any other charge. The valence-band top is the perfect cell's highest level, moved by r²SCAN's step from its k-point to the true top, and the gap of 4.0 eV is DD-RSH-CAM's by our DFT code. The 4f electrons of Dy are held in the core, so any band edge, level or trapping that they would bring is left out. DD-RSH-CAM's share of exact exchange falls from 100% at short range to 17% at long range, which is the inverse of the crystal's electronic permittivity, and is half way between at 0.4 Å.", "As the Fermi level rises through the gap, the defect's charge goes from +2 to +1, then 0. (+2/+1) lies 2.43 eV above the valence-band top and 1.53 eV below the conduction-band bottom. (+1/0) lies 3.00 eV above the valence-band top and 0.95 eV below the conduction-band bottom. No negative state was found to be stable in the gap.", "Counting from the valence-band top, the study from r²SCAN's energies, in HSE06's gap of 3.5 eV, has (+2/+1) at 2.12 eV; (+1/0) at 2.75 eV. That puts (+2/+1) 1.42 eV and (+1/0) 0.80 eV below HSE06's conduction-band bottom.", "At a charge of +2, its 5 nearest Dy (at first 2.73 to 2.93 Å away) move about 0.2 Å outwards, its 2 nearest O (at first 3.14 to 3.33 Å away) move about 0.1 Å inwards, and its nearest S (at first 3.32 Å away) moves about 0.3 Å inwards. At a charge of +1, with one unpaired electron and 62% of the atoms' spin on three Dy, its 5 nearest Dy (at first 2.73 to 2.93 Å away) move about 0.1 Å outwards, its 2 nearest O (at first 3.14 to 3.33 Å away) move about 0.05 Å inwards, and its nearest S (at first 3.32 Å away) moves about 0.2 Å inwards. At a charge of 0, its 5 nearest Dy (at first 2.73 to 2.93 Å away) move by under 0.05 Å on average, its 2 nearest O (at first 3.14 to 3.33 Å away) move about 0.05 Å inwards, and its nearest S (at first 3.32 Å away) moves about 0.1 Å inwards.", "No run was made at a negative charge, since the search stops where PBEsol shows no level of the defect's own for more electrons, so such a state isn't ruled out."]}, "run_times": {"this_property": ["Our DFT code, r²SCAN DFPT permittivity and Born charges with their ground state (20 atoms, 30 k-points, 288-point k-mesh for the field's response in a reduced basis): 7.2 min on 16 vCPUs (AMD EPYC).", "Our DFT code, RPA@r²SCAN dielectric matrix at one q-point with its ground state (20 atoms, 2 k-points, 1,601 empty bands, 150 eV screening cutoff): 56 s on 16 vCPUs (AMD EPYC).", "Our DFT code, DD-RSH-CAM single point (20 atoms, 30 k-points): 2.6 min on 16 vCPUs (AMD EPYC).", "Our DFT code, DD-RSH-CAM's screened stand-in single point with band energies (20 atoms, 30 k-points, bands at 1 k-point): 3.1 min on 16 vCPUs (AMD EPYC).", "Our DFT code, r²SCAN single point (20 atoms, 30 k-points): 12 s on 4 vCPUs (AMD EPYC).", "Our DFT code, HSE06 single point with band energies (20 atoms, 30 k-points, bands at 1 k-point): 2.5 min on 16 vCPUs (AMD EPYC).", "Our DFT code, r²SCAN single point with band energies (20 atoms, 54 k-points, bands at 4 k-points): 19 s on 4 vCPUs (AMD EPYC).", "Our DFT code, r²SCAN DFPT Γ-point phonons, permittivity and Born charges with their ground state (20 atoms, 30 k-points, 288-point k-mesh for the field's response in a reduced basis): 11 min on 16 vCPUs (AMD EPYC).", "pydefect, finite-size charge corrections, 9 runs: 2 to 3 s each on 4 vCPUs, summing to 22 s.", "Its runs, timed or not, include those on the perfect crystal, and the semilocal search for the defect's structures."]}}